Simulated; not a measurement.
{"material": "amorphous In₉₃Zn₇ oxide", "nominal_atomic_percent": {"In": 37.73, "O": 59.43, "Zn": 2.84}, "how_its_cells_were_made": "The learned potential PET-MAD-S 1.6 cooled 6 melts of about 101 atoms (starting temperature 3300 to 3500 K) at 75 to 220 K/ps, with its pressure corrected to DFT's, to 45% of their starting temperature, and then to 300 K in a few ps. VASP, in r²SCAN+rVV10 without spin, then relaxed each glass's atoms and volume at 0 K. Springs kept the hot anions from pairing. So fast a quench leaves more disorder than a real glass has, and the composition may really crystallise or unmix.", "cells": 6, "density": {"method": "The volume that VASP's r²SCAN+rVV10 gave after the learned potential's quench.", "known_error": "It was 4% from the measured density (root mean square) in 45 oxide glasses and dense films.", "g_per_cm3": 6.78}, "thermal_conductivity": {"method": "Calculated by the harmonic theory of Allen and Feldman, in r²SCAN+rVV10 without spin, by our plane-wave PAW DFT code. That relaxed each cell's atoms again at its volume, to 0.003 eV/Å, and found its force constants by perturbation theory, at 500 eV and Γ. They were interpolated to 4×4×4 wavevectors, with the long-ranged forces of the Born charges. A mode's diffusivity sums its couplings to the others by the heat flux, and we gave that sum's delta function a Gaussian's standard deviation of 0.96 to 0.99 meV, which is four spacings of the lower half of the modes. The modes have Bose–Einstein statistics, and the structure is frozen at every temperature. Anharmonicity, the long free paths of sound waves, any electrons' heat and a film's interfaces are left out.", "known_error": "It usually reads low, and it failed its check on films. For about 55 bulk oxide glasses at room temperature, it gave a median 0.8 of the measured value, and 0.65 to 1.1 for eight in ten. About a quarter of those were measured as diffusivities, which we multiplied by our own heat capacities. For 19 oxide and nitride films the median was 0.8 too, but that range was 0.5 to 1.6, and it predicted the changes between one laboratory's films no better than assuming none. In–Zn and In–Ga–Zn oxides read 0.45 to 0.75, and no oxide of Hf or Zr could be checked. Other temperatures are nearly unchecked, and the cold values can be much lower still, as Si₃N₄'s was at 100 K.", "numerical_tests": "In tests on three to fourteen oxide cells each, other k-points, a higher cutoff or HSE06 moved the value at 300 K by under 2%. Twice the atoms moved Al₂O₃'s by 2%, and SiO₂'s by −1 ± 8%. VASP's force constants, with our own sum, agreed within 3% in two cells.", "cautions": ["Some of these results are doubtful; see the notes after them."], "at_300_k_w_per_m_k": 0.805, "its_standard_error_over_the_cells": 0.02, "by_cell_at_300_k_w_per_m_k": {"1": 0.753, "2": 0.83, "3": 0.818, "4": 0.814, "5": 0.764, "6": 0.849}, "thermal_diffusivity_at_300_k_mm2_per_s": 0.325, "by_temperature_w_per_m_k": {"100 K": 0.456, "150 K": 0.598, "200 K": 0.695, "250 K": 0.761, "300 K": 0.805, "400 K": 0.857, "500 K": 0.885, "600 K": 0.901}, "notes_on_the_results": {"cautions": ["In cells 1 and 5, the Bragg reflections are near or over our limit for a glass, so there may be some crystalline order."]}}, "minimum_thermal_conductivity": {"method": "Cahill and Pohl's formula, for comparison, with the speeds of sound from Voigt's averages of VASP's r²SCAN+rVV10 elastic constants. For those a learned potential proposed how the ions follow a strain.", "known_error": "For about 75 oxides and nitrides, the value at 300 K was a median 1.0 times the measured one, and 0.7 to 1.6 for eight in ten. Such cells' Young's moduli average about a fifth under the measured ones, so the speeds are probably a tenth low.", "longitudinal_and_transverse_speeds_km_per_s": [4.88, 2.41], "at_300_k_w_per_m_k": 0.86, "at_high_temperature_w_per_m_k": 0.96}, "thermodynamics": {"method": "Our harmonic sums over the same r²SCAN+rVV10 modes of our DFT code, at constant volume.", "known_error": "They weren't checked against measurements. They leave out anharmonicity, expansion, the glass transition and the configurational entropy.", "heat_capacity_j_per_g_k": {"100 K": 0.168, "150 K": 0.242, "200 K": 0.297, "250 K": 0.337, "300 K": 0.365, "400 K": 0.399, "500 K": 0.417, "600 K": 0.428}, "vibrational_entropy_at_300_k_j_per_k_and_mole_of_atoms": 22.7, "zero_point_energy_mev_per_atom": 59.3}, "vibrations": {"method": "Our sums over the same harmonic r²SCAN+rVV10 modes and Allen–Feldman diffusivities of our DFT code, with the cells pooled. A participation ratio is 1 where all atoms share a mode's energy equally.", "known_error": "They weren't checked against measurements. In four cells of various glasses, VASP's wavenumbers agreed within about 5 cm⁻¹ (root mean square). So small a cell describes the lowest band poorly, and overstates a localised mode's participation ratio.", "columns": ["per cent of the modes", "their mean diffusivity in mm²/s", "per cent of the conductivity at 300 K", "their mean participation ratio at Γ", "per cent of the infrared intensity at Γ, by the Born charges of every cell"], "by_wavenumber_per_cm": {"0 to 50": [2.1, 0.856, 6.9, 0.21, 0.3], "50 to 100": [10.1, 0.466, 17.9, 0.29, 1.3], "100 to 150": [13.0, 0.414, 20.0, 0.31, 2.2], "150 to 200": [9.9, 0.381, 13.7, 0.34, 3.8], "200 to 250": [8.2, 0.24, 6.8, 0.34, 5.1], "250 to 300": [6.8, 0.18, 4.1, 0.3, 10.8], "300 to 350": [7.0, 0.244, 5.4, 0.27, 14.9], "350 to 400": [7.2, 0.306, 6.5, 0.28, 18.5], "400 to 450": [7.2, 0.303, 6.0, 0.28, 17.0], "450 to 500": [6.9, 0.271, 4.7, 0.28, 10.2], "500 to 550": [6.9, 0.241, 3.8, 0.28, 6.4], "550 to 600": [6.4, 0.191, 2.6, 0.23, 4.4], "600 to 650": [5.0, 0.123, 1.2, 0.14, 3.0], "650 to 700": [2.4, 0.053, 0.2, 0.06, 1.4], "700 to 750": [0.8, 0.013, 0.0, 0.02, 0.7], "750 to 800": [0.1, 0.006, 0.0, 0.02, 0.1]}}, "dielectric_response": {"method": "Perturbation theory in r²SCAN+rVV10 by our DFT code, on a shifted 2×2×2 mesh, with the ions' part from the harmonic modes at Γ. One soft mode can dominate that part in a cell, so these are medians over every cell.", "known_error": "These weren't themselves checked against measurements. In 356 oxide cells both constants were a median 2% above those of a method in VASP, whose static constant erred by about 25% against measured oxides. That one was 1.6 to 1.8 times too high for five of nine films with much La or Zr, and only 0.4 to 0.6 of the four highest measured constants, those of Nb₂O₅, SrTa₂O₆, LaLuO₃ and a bismuth borate.", "electronic_dielectric_constant": 4.55, "static_dielectric_constant": 16.5, "mean_born_charges_e": {"In": 3.25, "O": -2.16, "Zn": 2.14}}, "notes_on_the_results": {"remarks": ["3 of the 6 melts showed Bragg peaks at first, and ended amorphous only when cooled again, faster."]}, "run_times": ["r²SCAN+rVV10 relaxation, perturbation theory with a field and Allen–Feldman sums in our DFT code, 6 runs (99 to 101 atoms): 649 to 781 s each on 16 vCPUs (AMD EPYC, Intel Xeon)."]}